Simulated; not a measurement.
{"material": "amorphous Zn₂₈In₂₅Sn₂₅Hf₂₂ oxide", "family": "amorphous oxide semiconductors", "design": {"base": "Sn", "second": "Hf", "second_percent": 22, "third": "Zn", "third_percent": 28, "fourth": "In", "fourth_percent": 25}, "nominal_atomic_percent": {"Hf": 8.48, "In": 9.63, "O": 61.46, "Sn": 9.63, "Zn": 10.79}, "method": "One cell of this glass, which learned potentials quenched from the melt and DFT then relaxed. One cell's values scatter about the glass's. Springs kept the hot anions from pairing. So fast a quench leaves more disorder than a real glass has, and the composition may really crystallise or unmix. VASP then calculated the cells in r²SCAN+rVV10 at one k-point, without spin. A cell counts as relaxed if no force is over 0.15 eV/Å. A learned potential proposes how the ions follow a strain or a field, and directions in which it slides are pinned. That can leave one cell's modulus a fifth too high. The moduli are Voigt's averages, an upper bound. Neighbours are counted within 1.32 times the cation's usual distance to its three nearest anions, and their means are over the cations. The mean bond length averages each kind of bond's median. The formation energy is from the elements' crystals and molecules, whose runs had their own cutoff and k-meshes, with no correction. The electrons' responses are plain r²SCAN's. The spectrum is of independent electrons on a finer mesh, with the empty bands raised by HSE06's shift. Tauc's line is fitted where α is 30,000 to 200,000 per cm, and no gap is given where it ends well below the cells' lowest transitions. The index is at 633 nm, from ε∞ in a finite field, with that spectrum's dispersion.", "check_against_measurements": {"summary": "Against measurements on dense films and bulk glasses of oxides and oxynitrides, this method's mean error, and its root-mean-square error in a change, were: density 1% low and 5% (45 cases); Young's modulus 18% low and 21% (29 cases); index 1% high and 3% (34 cases); dielectric constant κ 3% low and 37% (76 cases); Tauc gap 13% low and 23% (31 cases, and 1 with no value). Over amorphous materials of all sorts, they were 1% high and 2% for 50 bond lengths, and 1% high and 13% for 53 coordination numbers. No formation energy or thermal conductivity was compared.", "properties": {"density": {"bar": "met", "least_change_taken_as_resolved": "12%"}, "Young's modulus": {"bar": "missed, with an error in a change of 21% (23% among films), against a bar of 11% and 64% for predicting no change", "least_change_taken_as_resolved": "26%"}, "refractive index": {"bar": "missed, with an error in a change of 4.1% among films, against a bar of 3.5% and 19% for predicting no change", "least_change_taken_as_resolved": "7%"}, "dielectric constant κ": {"bar": "missed, with an error in a change of 37% (45% among films), against a bar of 15% and 90% for predicting no change", "least_change_taken_as_resolved": "57%"}, "mean bond length": {"bar": "missed, with an error in a change of 2.7% among films, against a bar of 2% and 22% for predicting no change", "least_change_taken_as_resolved": "4%"}, "mean coordination number": {"bar": "missed, with an error in a change of 13% (15% among films), against a bar of 10% and 69% for predicting no change", "least_change_taken_as_resolved": "17%"}}}, "atoms_in_the_cell": {"Hf": 9, "In": 10, "O": 64, "Sn": 10, "Zn": 11}, "density_g_per_cm3": 7.314, "youngs_modulus_gpa": 114.638, "mean_coordination": 5.625, "mean_bond_length_angstrom": 2.097, "formation_energy_ev_per_atom": -2.227, "bulk_modulus_gpa": 113.51, "shear_modulus_gpa": 43.043, "failures": [], "structure_from_the_learned_potential": {"cubic_cell_side_angstrom": 10.925, "positions_angstrom": {"Hf": [[3.322, 4.277, 7.367], [1.063, 10.845, 4.387], [4.791, 7.083, 7.941], [2.965, 9.71, 1.964], [5.816, 1.203, 8.121], [9.168, 0.721, 6.328], [0.716, 6.371, 2.123], [4.879, 6.693, 0.855], [10.785, 0.064, 9.158]], "In": [[3.111, 7.856, 5.164], [1.743, 2.61, 2.404], [6.345, 9.778, 5.825], [9.176, 8.655, 4.076], [7.669, 0.981, 10.778], [9.767, 6.132, 10.061], [6.202, 9.795, 2.346], [8.0, 5.814, 1.782], [2.874, 10.513, 7.601], [6.223, 6.699, 4.484]], "O": [[6.432, 8.437, 7.93], [10.544, 6.962, 3.788], [1.645, 0.418, 2.48], [4.765, 0.098, 6.546], [5.664, 1.889, 4.162], [9.595, 1.426, 10.177], [8.663, 7.846, 9.275], [4.417, 10.845, 2.712], [1.196, 2.199, 0.43], [5.379, 5.144, 8.696], [7.825, 3.473, 6.462], [10.299, 2.215, 7.035], [3.138, 3.303, 5.423], [9.884, 6.215, 6.921], [1.454, 1.154, 8.698], [2.121, 0.652, 5.906], [4.771, 6.147, 2.914], [1.789, 7.948, 1.438], [7.655, 7.328, 3.162], [5.887, 4.702, 0.773], [0.761, 6.998, 9.653], [3.591, 3.451, 2.682], [2.907, 6.086, 8.416], [5.795, 4.592, 4.777], [1.219, 7.609, 6.08], [1.331, 4.491, 6.754], [9.861, 2.05, 1.911], [9.502, 10.471, 7.849], [4.067, 0.698, 8.934], [2.174, 6.093, 3.998], [0.581, 4.377, 2.919], [8.154, 8.495, 5.88], [6.872, 6.918, 0.252], [8.617, 4.547, 0.179], [6.779, 2.519, 9.496], [10.695, 4.353, 9.112], [4.884, 7.76, 9.879], [10.243, 10.374, 5.189], [3.943, 5.87, 6.096], [9.817, 6.992, 1.182], [6.646, 10.696, 9.425], [8.171, 5.22, 8.537], [10.705, 9.921, 10.887], [3.234, 5.592, 0.371], [3.56, 8.506, 7.204], [9.902, 10.032, 2.593], [4.692, 8.551, 1.572], [10.15, 4.318, 5.262], [8.712, 1.826, 4.452], [0.626, 2.021, 4.217], [5.118, 8.426, 4.775], [2.777, 3.535, 9.256], [2.231, 9.286, 3.914], [7.223, 0.644, 6.69], [2.579, 10.439, 0.137], [4.189, 2.049, 0.533], [1.321, 9.476, 8.616], [4.948, 2.893, 7.24], [0.523, 5.036, 0.531], [7.618, 9.556, 0.685], [7.443, 10.114, 3.954], [8.188, 4.195, 3.202], [6.939, 1.029, 1.761], [6.523, 6.371, 6.581]], "Sn": [[6.873, 4.475, 9.96], [6.816, 8.691, 9.946], [9.648, 4.156, 7.325], [1.762, 5.19, 9.891], [8.176, 7.24, 7.405], [9.984, 3.235, 3.548], [7.121, 3.11, 4.568], [3.802, 4.801, 4.153], [2.741, 1.463, 10.226], [0.467, 5.926, 5.379]], "Zn": [[4.249, 1.667, 5.485], [4.116, 3.9, 0.761], [1.182, 2.582, 6.054], [10.305, 3.17, 10.913], [1.505, 7.648, 7.937], [0.024, 0.479, 1.269], [6.251, 4.459, 6.987], [8.533, 0.589, 2.878], [5.072, 1.679, 2.272], [1.411, 8.773, 10.54], [9.43, 8.895, 1.03]]}}, "structure_relaxed_by_dft": {"cubic_cell_side_angstrom": 10.888, "positions_angstrom": {"Hf": [[3.317, 4.253, 7.351], [1.049, 10.784, 4.322], [4.765, 7.062, 7.912], [2.973, 9.666, 1.926], [5.804, 1.218, 8.111], [9.125, 0.693, 6.291], [0.744, 6.334, 2.106], [4.83, 6.651, 0.858], [10.729, 0.102, 9.086]], "In": [[3.112, 7.825, 5.116], [1.765, 2.591, 2.394], [6.327, 9.734, 5.84], [9.179, 8.621, 4.084], [7.649, 1.018, 10.772], [9.713, 6.126, 10.038], [6.199, 9.724, 2.419], [8.0, 5.825, 1.797], [2.868, 10.469, 7.552], [6.228, 6.677, 4.487]], "O": [[6.4, 8.418, 7.93], [10.506, 6.916, 3.763], [1.679, 0.42, 2.442], [4.758, 0.087, 6.539], [5.641, 1.872, 4.16], [9.541, 1.469, 10.086], [8.629, 7.851, 9.277], [4.414, 10.787, 2.738], [1.185, 2.188, 0.42], [5.326, 5.129, 8.668], [7.811, 3.462, 6.457], [10.263, 2.167, 7.02], [3.12, 3.278, 5.412], [9.842, 6.19, 6.887], [1.455, 1.182, 8.604], [2.144, 0.627, 5.827], [4.755, 6.147, 2.916], [1.81, 7.913, 1.408], [7.622, 7.351, 3.146], [5.81, 4.677, 0.777], [0.732, 6.994, 9.608], [3.609, 3.427, 2.676], [2.882, 6.073, 8.385], [5.792, 4.578, 4.763], [1.221, 7.574, 6.039], [1.318, 4.465, 6.74], [9.802, 2.043, 1.878], [9.426, 10.403, 7.822], [4.056, 0.686, 8.895], [2.17, 6.059, 3.963], [0.597, 4.349, 2.895], [8.132, 8.449, 5.871], [6.84, 6.85, 0.232], [8.571, 4.537, 0.199], [6.747, 2.541, 9.477], [10.649, 4.345, 9.074], [4.836, 7.723, 9.858], [10.233, 10.3, 5.203], [3.933, 5.85, 6.075], [9.803, 6.982, 1.194], [6.622, 10.674, 9.433], [8.132, 5.233, 8.524], [10.651, 9.925, 10.82], [3.155, 5.573, 0.412], [3.544, 8.472, 7.153], [9.947, 10.015, 2.614], [4.704, 8.526, 1.55], [10.116, 4.29, 5.236], [8.697, 1.819, 4.443], [0.613, 1.992, 4.184], [5.121, 8.414, 4.726], [2.769, 3.528, 9.235], [2.214, 9.224, 3.857], [7.19, 0.656, 6.687], [2.572, 10.395, 0.098], [4.159, 2.019, 0.529], [1.287, 9.466, 8.546], [4.937, 2.894, 7.221], [0.482, 5.013, 0.516], [7.584, 9.5, 0.737], [7.469, 10.103, 3.992], [8.16, 4.192, 3.197], [6.922, 1.035, 1.782], [6.499, 6.362, 6.579]], "Sn": [[6.83, 4.497, 9.947], [6.772, 8.674, 9.948], [9.63, 4.13, 7.296], [1.726, 5.182, 9.839], [8.155, 7.225, 7.412], [9.952, 3.221, 3.521], [7.099, 3.084, 4.563], [3.804, 4.773, 4.146], [2.72, 1.458, 10.162], [0.471, 5.889, 5.354]], "Zn": [[4.195, 1.605, 5.432], [4.056, 3.87, 0.728], [1.187, 2.53, 6.044], [10.252, 3.178, 0.003], [1.478, 7.63, 7.894], [0.049, 0.501, 1.237], [6.238, 4.444, 6.981], [8.53, 0.58, 2.865], [5.05, 1.666, 2.265], [1.397, 8.754, 10.471], [9.42, 8.888, 1.035]]}}, "run_times": ["melt and quench on the learned potential PET-MAD-S 1.6 (with VASP's single points, to correct its pressure), 6 runs (101 to 104 atoms): 3,862 to 5,565 s each on 16 vCPUs (AMD EPYC).", "r²SCAN+rVV10 relaxation in VASP, 6 runs (101 to 104 atoms): 632 to 2,622 s each on 16 vCPUs (AMD EPYC, Intel Xeon).", "r²SCAN response to a field in VASP, 4 runs (101 to 104 atoms): 1,612 to 3,563 s each on 16 vCPUs (AMD EPYC, Intel Xeon).", "r²SCAN+rVV10 force constants in VASP, 4 runs (101 to 104 atoms): 1,373 to 3,755 s each on 16 vCPUs (AMD EPYC, Intel Xeon).", "r²SCAN+rVV10 elastic constants in VASP, 6 runs (101 to 104 atoms): 2,218 to 11,100 s each on 16 vCPUs (AMD EPYC, Intel Xeon).", "HSE06 levels in VASP, 4 runs (101 to 104 atoms): 287 to 420 s each on 16 vCPUs (AMD EPYC, Intel Xeon).", "r²SCAN optical spectrum in VASP, 4 runs (101 to 104 atoms): 2,217 to 3,214 s each on 16 vCPUs (AMD EPYC)."]}